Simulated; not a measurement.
{"formula": "Y3AuC2", "space_group": "P6_3/mmc", "property": "relaxed structure and formation energy", "method": {"name": "r²SCAN", "program": "our DFT code", "known_error": "On alloys and other crystals with few anions or none in our tests, it missed measured formation enthalpies by 0.05 eV per atom and volumes by 1.5% on average. Its competing phases and elements may have used any of our builds. Put on one zero, their energies agreed within 0.13 meV per atom in nine of ten, but about one magnetic run in fifty ended in another state."}, "notes": ["A learned potential took the relaxation's first steps, and DFT finished it. No distortion of lower symmetry was looked for, except any that an order of spins or orbitals brings, so the crystal may be unstable against one.", "The values with spin–orbit coupling rest on a further run, with no atom moved. All the others leave it out. In our tests on six compounds, our DFT code and VASP differed by 0.01 eV per atom on average in the coupling's effect on the formation energy.", "The hull is built from a list of measured and predicted phases of these elements, in the same method. Most of those were relaxed by a learned potential and then loosely by DFT, which in a few left the potential's cell as it was.", "In our tests the cohesive energies of 22 transition metals missed by 0.4 eV per atom on average, and a compound carries its elements' errors in proportion.", "A label such as Y1 counts that element's sites, in the structure's order.", "The formation energy is relative to hcp Y (ferromagnetic in r²SCAN, unlike the real metal; the moments lower that metal by about 40 meV per Y atom), fcc Au and graphite.", "Our list of phases has no other structure of this formula, so none was compared."], "caution": "Some of these results are doubtful; see the notes after them.", "structure": {"cell": {"a": 3.654, "c": 20.132}, "sites": [["Y", "2a", 0, 0, 0], ["Y", "4f", "1/3", "2/3", 0.1361], ["Au", "2b", 0, 0, 0.25], ["C", "4f", "1/3", "2/3", 0.5785]], "relaxed_in": "r²SCAN", "before_relaxation": {"source": "a calculated one from the Open Quantum Materials Database", "space_group": "P6_3/mmc", "cell": {"a": 3.651, "c": 20.318}, "sites": [["Y", "2a", 0, 0, 0], ["Y", "4f", "1/3", "2/3", 0.1355], ["Au", "2b", 0, 0, 0.25], ["C", "4f", "1/3", "2/3", 0.5777]]}}, "values": {"formation_energy_eV_per_atom": -0.554, "energy_above_hull_meV_per_atom": 72, "cohesive_energy_eV_per_atom": 5.72, "band_gap_eV": 0.0, "states_at_fermi_level_per_eV_per_atom": 0.08, "unenhanced_sommerfeld_coefficient_mJ_per_K2_per_mol_of_atoms": 0.18, "density_g_per_cm3": 6.96, "volume_Å3_per_atom": 19.4, "magnetic_order": "none", "formation_energy_with_spin_orbit_eV_per_atom": -0.542, "band_gap_with_spin_orbit_eV": 0.0, "states_at_fermi_level_with_spin_orbit_per_eV_per_atom": 0.09, "dimensions_of_bonding": 3, "is_polar": false, "nearest_neighbours_Å": {"Y–C": 2.41, "Y–Au": 3.12}, "neighbours": {"Y1": "6 C at 2.64 Å and 12 Y (6 at 3.46 and 6 at 3.65 Å) [YC₆ octahedron]", "Y2": "3 C at 2.41 Å, 3 Au at 3.12 Å and 9 Y (3 at 3.46 and 6 at 3.65 Å)", "Au": "6 Y at 3.12 Å [distorted trigonal prism]", "C": "6 Y (3 at 2.41 and 3 at 2.64 Å) [CY₆ octahedron, angles 86 to 99°]"}, "shortest_distances_of_other_pairs_Å": {"Au–Au": 3.65}, "lowest_mixture_of_other_formulas": [{"formula": "Y3C4", "space_group": "P4/mnc", "share_of_atoms": 0.467, "formation_energy_eV_per_atom": -0.475, "structure_is_from": "the Materials Project"}, {"formula": "Y3AuC", "space_group": "Pnma", "share_of_atoms": 0.333, "formation_energy_eV_per_atom": -0.637, "structure_is_by_analogy": true}, {"formula": "YAu", "space_group": "Cmcm", "share_of_atoms": 0.2, "formation_energy_eV_per_atom": -0.957, "structure_is_from": "the Materials Project"}], "energy_above_that_mixture_meV_per_atom": 72}, "notes_on_the_results": {"notes": ["The states at the Fermi level are averaged over about 0.1 eV. Its bands overlap so little that this average may be what gives it most of them, so they and the Sommerfeld coefficient are only rough.", "Through its 6 C, Y1 shares edges with 12 Y, and corners with 6 Y (Y–C–Y 172°). Through its 3 C, Y2 shares edges with 3 Y, and corners with 9 Y (Y–C–Y 99 to 172°). That count leaves out Au.", "No lower state came from starting with parallel spins.", "Any gap is under 0.05 eV, as the valence and conduction bands touch or nearly do.", "With spin–orbit coupling any gap is at most 0.02 eV.", "Its bands, in r²SCAN, touch or overlap only slightly, and that functional can close a real gap."]}, "run_times": {"relaxation_and_ground_state": ["The learned potential PET-MAD, first guess at the structure, which DFT may not use (12 atoms): 13 s on 4 vCPUs (AMD EPYC).", "Our DFT code, r²SCAN single point, 5 runs (12 atoms): from 11 s (200 k-points, light settings) to 17 s (588 k-points) on 4 vCPUs, summing to 76 s.", "Our DFT code, r²SCAN relaxation (12 atoms, 128 k-points, 5 steps): 16 s on 4 vCPUs (AMD EPYC).", "Our DFT code, r²SCAN relaxation (12 atoms, 200 k-points, 3 steps): 7 s on 16 vCPUs (AMD EPYC).", "Our DFT code, r²SCAN single point with band energies, 2 runs (12 atoms, 242 k-points): 9 s (bands at 112 k-points) and 11 s (bands at 260 k-points) on 16 vCPUs (AMD EPYC).", "Our DFT code, r²SCAN single point with band energies, 2 runs (12 atoms, 242 k-points): 19 s (bands at 26 k-points) and 22 s (bands at 52 k-points) on 4 vCPUs.", "Our DFT code, r²SCAN single point with density of states (12 atoms, 128 k-points, 1,024-point k-mesh for the density of states): 7 s on 16 vCPUs (Intel Xeon).", "Our DFT code, r²SCAN+SOC single point with density of states (12 atoms, 128 k-points, 1,024-point k-mesh for the density of states): 53 s on 16 vCPUs (AMD EPYC).", "Our DFT code, r²SCAN+SOC single point with band energies (12 atoms, 128 k-points, bands at 11 k-points): 11 s on 16 vCPUs (AMD EPYC).", "Together these used 36 vCPU-minutes."]}}